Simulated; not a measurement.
{"title": "The residual resistivity of TiSi2 (C54) with Al on sites of Si, 2.9 for each 100 of all its sites, which is 4% of its Si sites", "composition, at.%": {"Ti": 33.3, "Si": 63.8, "Al": 2.9}, "the perfect crystal": "TiSi2 (C54), Fddd (70)", "series": ["The residual resistivity of TiSi2 (C54) with Al on sites of Si", "The residual resistivity of TiSi2 (C54) with defects, about 3 for each 100 of all the crystal's sites", "The residual resistivity of silicides with Al on sites of Si, about 3 for each 100 of all the crystal's sites"], "method": "The Kubo–Greenwood formula, summed by our own script on the levels and velocities of plane-wave PAW DFT in VASP 6.6.1, in r²SCAN, PBEsol and LDA, all on structures that PBEsol relaxed at 400 eV on 2×2×2 k-points. Each method has one self-consistent run on each cell, on 8 other inequivalent k-points, at 400 eV, with a Gaussian smearing of 0.1 eV and the PBE PAW datasets Al, Si and Ti_pv. The runs have no spin, and no moments were tried. A periodic cell conducts perfectly by itself, so each one's conductivity, as a mean over directions, was summed with an added scattering rate η of 0.1 to 0.5 eV (a Lorentzian's half width), and fitted to 1/(ρ + aη) + cη. The result is the cells' mean ρ, and the extrapolation is our own. The atoms are at rest, so it leaves out phonons, as well as grain boundaries, surfaces, spin–orbit coupling and localisation beyond the cell.", "structures found by": "Three supercells of different shapes each had 70 Ti and 140 Si sites. In each, 6 random Si atoms were replaced by Al. Each cell was shaken and relaxed on the learned potential PET-MAD, and PBEsol then relaxed its atoms and its cell. The disorder is frozen in, and wasn't annealed. We didn't calculate whether the crystal would hold so much, or would hold it in this form, so a real film may instead have other defects, clusters or a second phase.", "our tests": "We compared about 680 of our results with about 3 defects for each 100 sites, in PBEsol, with the dilute limit by another method and program, which they needn't match exactly. In hosts with ample carriers, about 530 defects with no spin gave a median of 0.99 times that limit, with four fifths between 0.78 and 1.22 times, and all between 0.3 and 2.5. Another 70 weak scatterers, whose limit is under 5 µΩ·cm, gave 0.8 to 2.3 times, and 34 that were run with spin 0.2 to 1.9. In semimetals and other hosts with few carriers, 46 gave 0.1 to 3.3 times. That leaves out the cases that we call unresolved and ten whose guests lay in another place, and no larger amount was compared. The functionals share these errors, so their spread is no bound on them.", "lab check": "This method narrowly passed its lab check on crystals. r²SCAN (or PBEsol, for three with moments) was off by a factor of 1.32 on average, where our limit for passing is 1.35, against the measured residual resistivities of 21 crystals with 2 to 26% of vacancies or solutes. It gave 0.6 to 1.3 times the measured value, but 3.5 times for one nitride whose perfect crystal is unstable. It put in the right order all ten pairs that differ only in amount, and whose measured values differ by over 20%. None had interstitials or exchanged atoms, and none was of NiAl, TiN, Ru, Mo, Rh or Ir.", "doubts": ["The perfect crystal should give zero, but gives 1.1 µΩ·cm in r²SCAN, 1.4 µΩ·cm in PBEsol and 1.4 µΩ·cm in LDA, as the fit can take low transitions between a crystal's own bands for scattering. This value may be too high by about as much.", "Some of these results are doubtful; see the notes after them."], "the methods' range, as % of their mean": 3, "each element's rough share of the states at the Fermi level within the atoms' spheres, in r²SCAN, %": {"Ti": 83, "Si": 16, "Al": 1}, "the first cell": {"vectors, Å": [[-4.77, -12.282, 4.258], [4.776, 4.103, 12.806], [-11.938, 8.197, 4.271]], "atoms, Å": [["Al", -15.5, -3.41, 10.64], ["Al", -1.19, -0.67, 10.69], ["Al", -2.39, -1.35, 4.26], ["Al", -8.36, -8.87, 6.39], ["Al", -8.37, 8.86, 10.65], ["Al", -7.14, 9.59, 12.83], ["Si", -3.57, -8.87, 6.4], ["Si", -14.32, -2.72, 12.79], ["Si", -2.38, -5.43, 8.53], ["Si", -3.56, -3.37, 6.39], ["Si", -3.6, -0.69, 6.41], ["Si", -2.38, -2.71, 8.57], ["Si", -2.4, 2.77, 8.53], ["Si", -1.21, 0.67, 6.39], ["Si", -1.19, 3.39, 6.42], ["Si", -0.03, 1.33, 8.57], ["Si", -4.77, -5.43, 12.79], ["Si", -3.57, -7.48, 10.67], ["Si", -3.58, -4.8, 10.66], ["Si", -2.39, -6.85, 12.79], ["Si", -2.4, -1.34, 12.83], ["Si", -1.19, -3.39, 10.67], ["Si", -0.01, -2.7, 12.79], ["Si", 0.0, 2.78, 12.8], ["Si", 1.15, 0.71, 10.71], ["Si", 1.2, 3.4, 10.67], ["Si", 2.39, 1.35, 12.82], ["Si", -2.38, -5.43, 17.04], ["Si", -1.19, -7.47, 14.93], ["Si", -1.19, -4.79, 14.93], ["Si", -4.77, -10.93, 4.22], ["Si", -4.78, -5.43, 4.27], ["Si", 1.19, -3.38, 14.93], ["Si", 1.2, -0.71, 14.96], ["Si", -2.39, -6.87, 4.27], ["Si", -1.22, -3.37, 2.17], ["Si", -1.15, -0.68, 2.13], ["Si", -11.97, 5.46, 8.56], ["Si", -4.75, -9.55, 8.51], ["Si", -5.98, 0.71, 6.41], ["Si", -5.97, 3.4, 6.4], ["Si", -4.78, 1.35, 8.54], ["Si", -9.55, -5.43, 12.79], ["Si", -3.59, 4.81, 6.42], ["Si", -8.35, -4.79, 10.65], ["Si", -2.39, 5.45, 8.54], ["Si", -7.15, -1.33, 12.79], ["Si", -5.97, -3.38, 10.66], ["Si", -5.96, -0.69, 10.66], ["Si", -4.78, -2.74, 12.8], ["Si", -4.77, 2.77, 12.8], ["Si", -3.55, 0.7, 10.67], ["Si", -3.59, 3.4, 10.67], ["Si", -2.37, 1.33, 12.79], ["Si", -2.39, 6.86, 12.8], ["Si", -1.19, 4.83, 10.68], ["Si", -5.97, -4.79, 14.91], ["Si", 0.02, 5.49, 12.83], ["Si", -4.78, -1.32, 17.06], ["Si", -3.57, -3.38, 14.92], ["Si", -3.57, -0.69, 14.94], ["Si", -2.41, -2.76, 17.09], ["Si", -7.17, -1.34, 4.26], ["Si", -1.2, 0.72, 14.96], ["Si", -1.2, 3.39, 14.93], ["Si", -4.75, -2.74, 4.26], ["Si", -4.79, 2.75, 4.29], ["Si", -3.57, 0.66, 2.16], ["Si", -2.4, 1.39, 4.26], ["Si", -7.15, -5.42, 8.53], ["Si", -5.99, -7.49, 6.41], ["Si", -5.95, -4.79, 6.4], ["Si", -4.77, -6.84, 8.53], ["Si", -4.78, -1.33, 8.53], ["Si", -8.35, 4.81, 6.4], ["Si", -13.16, -4.77, 10.62], ["Si", -7.16, 5.44, 8.52], ["Si", -11.95, -1.37, 12.8], ["Si", -10.73, -3.37, 10.62], ["Si", -10.73, -0.7, 10.67], ["Si", -9.53, -2.75, 12.77], ["Si", -9.55, 2.76, 12.8], ["Si", -8.35, 0.72, 10.67], ["Si", -8.36, 3.38, 10.67], ["Si", -7.16, 1.35, 12.8], ["Si", -7.18, 6.88, 12.79], ["Si", -5.97, 4.82, 10.66], ["Si", -6.01, 7.55, 10.67], ["Si", -4.78, 5.44, 12.8], ["Si", -9.56, -1.34, 17.05], ["Si", -8.35, -3.37, 14.91], ["Si", -8.34, -0.69, 14.93], ["Si", -7.16, -2.74, 17.06], ["Si", -7.16, 2.77, 17.06], ["Si", -5.96, 0.72, 14.93], ["Si", -5.97, 3.4, 14.93], ["Si", -4.77, 1.36, 17.06], ["Si", -9.55, 2.75, 4.27], ["Si", -3.59, 4.81, 14.94], ["Si", -3.58, 7.5, 14.95], ["Si", -7.18, 1.34, 4.28], ["Si", -11.93, -5.43, 8.51], ["Si", -10.71, -7.49, 6.38], ["Si", -10.74, -4.79, 6.38], ["Si", -9.53, -6.86, 8.51], ["Si", -9.55, -1.34, 8.52], ["Si", -8.35, -3.36, 6.39], ["Si", -8.36, -0.69, 6.4], ["Si", -7.16, -2.75, 8.52], ["Si", -7.16, 2.76, 8.54], ["Si", -13.12, 0.72, 10.67], ["Si", -1.18, -4.81, 6.41], ["Si", -11.93, 1.35, 12.8], ["Si", 0.01, -1.35, 8.54], ["Si", -10.75, 4.8, 10.67], ["Si", -10.72, 7.5, 10.7], ["Si", -9.55, 5.44, 12.81], ["Si", 2.43, 2.71, 8.54], ["Si", -13.1, -0.71, 14.95], ["Si", 0.0, -5.4, 12.79], ["Si", -10.73, 0.73, 14.92], ["Si", -10.73, 3.41, 14.94], ["Si", -9.54, 1.36, 17.05], ["Si", -9.54, 6.87, 17.09], ["Si", -8.35, 4.82, 14.93], ["Si", -8.33, 7.54, 14.96], ["Si", -7.16, 5.45, 17.08], ["Si", -7.14, 10.97, 17.11], ["Si", -5.96, 8.89, 14.97], ["Si", -10.76, -0.71, 19.16], ["Si", -9.54, 5.43, 4.26], ["Si", -14.34, -1.38, 8.53], ["Si", -8.34, 0.73, 19.17], ["Si", -13.13, -0.7, 6.4], ["Si", -11.93, -2.76, 8.5], ["Si", -11.94, 2.76, 8.55], ["Si", -10.74, 0.71, 6.4], ["Si", -10.74, 3.38, 6.42], ["Si", -9.55, 1.35, 8.54], ["Si", -9.55, 6.89, 8.54], ["Ti", -1.19, -6.14, 10.67], ["Ti", -2.38, -8.18, 8.54], ["Ti", -1.2, 2.12, 10.68], ["Ti", -2.42, 0.03, 8.5], ["Ti", -3.59, -6.13, 14.92], ["Ti", 0.0, 4.09, 8.54], ["Ti", -1.19, -2.04, 14.95], ["Ti", -2.39, -4.09, 12.79], ["Ti", -3.61, -2.06, 2.09], ["Ti", 0.02, 0.03, 12.88], ["Ti", -5.96, -10.23, 6.37], ["Ti", 2.39, 4.1, 12.8], ["Ti", -3.58, -6.14, 6.4], ["Ti", -4.77, -8.18, 4.26], ["Ti", -1.17, -2.06, 6.45], ["Ti", -2.39, -4.15, 4.28], ["Ti", 1.16, 2.06, 6.42], ["Ti", 0.01, 0.01, 4.31], ["Ti", -3.59, 6.16, 10.67], ["Ti", -4.78, 4.1, 8.54], ["Ti", -5.96, -2.03, 14.93], ["Ti", -7.16, -4.09, 12.78], ["Ti", -3.58, 2.06, 14.93], ["Ti", -4.77, 0.01, 12.8], ["Ti", -1.23, 6.13, 14.95], ["Ti", -2.39, 4.11, 12.8], ["Ti", -8.35, -6.07, 6.39], ["Ti", -4.8, -4.06, 17.01], ["Ti", -5.97, -2.04, 6.4], ["Ti", -7.16, -4.1, 4.27], ["Ti", -3.59, 2.05, 6.41], ["Ti", -4.82, 0.02, 4.27], ["Ti", -5.96, -6.14, 10.66], ["Ti", -7.13, -8.17, 8.58], ["Ti", -3.61, -2.05, 10.68], ["Ti", -4.76, -4.08, 8.53], ["Ti", -10.68, -2.0, 14.88], ["Ti", -11.9, -4.1, 12.72], ["Ti", -8.34, 2.06, 14.93], ["Ti", -9.54, 0.0, 12.8], ["Ti", -5.97, 6.15, 14.93], ["Ti", -7.16, 4.11, 12.8], ["Ti", -8.34, -2.03, 19.19], ["Ti", -4.75, 8.18, 12.8], ["Ti", -10.74, -2.04, 6.38], ["Ti", -7.15, 0.02, 17.05], ["Ti", -8.36, 2.05, 6.41], ["Ti", -4.78, 4.11, 17.07], ["Ti", -5.96, 6.15, 6.39], ["Ti", -7.16, 4.1, 4.27], ["Ti", -8.34, -2.04, 10.65], ["Ti", -9.54, -4.09, 8.51], ["Ti", -5.97, 2.06, 10.67], ["Ti", -7.17, 0.01, 8.54], ["Ti", 1.24, -2.05, 10.67], ["Ti", -11.93, 4.1, 12.81], ["Ti", -8.38, 10.27, 15.01], ["Ti", -9.6, 8.18, 12.88], ["Ti", -10.73, 2.06, 19.18], ["Ti", -11.93, 0.08, 17.06], ["Ti", -13.13, 2.05, 6.41], ["Ti", -9.55, 4.12, 17.07], ["Ti", -10.74, 6.08, 6.42], ["Ti", -7.16, 8.21, 17.11], ["Ti", -13.09, -2.02, 10.64], ["Ti", -14.29, -4.11, 8.45], ["Ti", -10.74, 2.05, 10.67], ["Ti", -11.94, 0.0, 8.53], ["Ti", -8.36, 6.09, 10.66], ["Ti", -9.55, 4.11, 8.54]]}, "notes_on_the_results": {"doubts": ["In r²SCAN, PBEsol and LDA a higher range of η moves the value by over 20%."]}, "run_times": ["relaxations with the learned potential PET-MAD, and not DFT, 4 runs (210 atoms): 15 to 32 s each on 4 vCPUs (Intel Xeon).", "PBEsol relaxation, in VASP, 4 runs (210 atoms): 601 to 1,435 s each on 32 vCPUs (AMD EPYC, Intel Xeon).", "r²SCAN single point with optical matrix elements, in VASP, 6 runs (210 atoms): 2,286 to 3,064 s each on 32 vCPUs (AMD EPYC, Intel Xeon).", "PBEsol single point with optical matrix elements, in VASP, 6 runs (210 atoms): 1,251 to 2,320 s each on 32 vCPUs (AMD EPYC).", "LDA single point with optical matrix elements, in VASP, 6 runs (210 atoms): 875 to 1,930 s each on 32 vCPUs (AMD EPYC, Intel Xeon)."]}